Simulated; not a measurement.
{"formula": "HfRu3Ga2", "space_group": "P-3m1", "property": "Mössbauer parameters", "of": {"nucleus": "99Ru"}, "method": {"name": "r²SCAN", "program": "dft", "known_error": "In our tests its isomer shifts missed 11 measured ones by 0.06 mm/s on average, of a range of 1.9."}, "notes": ["The parameters are for atoms at rest. Velocities are for the γ ray of 89.4 keV. The coupling is eQVzz, for the excited level's tabulated quadrupole moment Q of +231 mb (Stone, IAEA, INDC(NDS)-0833, 2021). A site's number counts its element's sites in the structure's order.", "The isomer shift is against Ru metal, from the density at the nucleus by a straight line that is fitted to the measured shifts of 11 sites. Four of those are complex ions, which we calculated in salts of our own choice. We haven't compared this nucleus's calculated couplings with measured ones.", "Spin–orbit coupling is left out, which can move the gradients at and beside Hf. In our tests it moved some heavy elements' by next to nothing, and Bi's in Bi₂Se₃ by over half."], "structure": {"cell": {"a": 4.377, "c": 5.269}, "sites": [["Hf", "1a", 0, 0, 0], ["Ru", "1b", 0, 0, 0.5], ["Ru", "2d", "1/3", "2/3", 0.1894], ["Ga", "2d", "1/3", "2/3", 0.6825]], "relaxed_in": "r²SCAN", "starting_structure": "a calculated one from the Alexandria database"}, "values": {"sites": {"Ru1": {"isomer_shift_mm_per_s": -0.48, "quadrupole_coupling_mm_per_s": 0.31, "Vzz_1e21_V_per_m2": 3.98, "asymmetry": 0, "Vzz_axis": "along c (towards a neighbouring Hf)"}, "Ru2": {"isomer_shift_mm_per_s": -0.48, "quadrupole_coupling_mm_per_s": 0.24, "Vzz_1e21_V_per_m2": 3.14, "asymmetry": 0, "Vzz_axis": "along c (towards a neighbouring Ga)"}}, "mean_isomer_shift_mm_per_s": -0.48}, "ground_state": {"method": "r²SCAN", "program": "dft", "energy_above_hull_meV_per_atom": 0, "magnetic_order": "none"}, "notes_on_the_results": {"notes": ["By Löwdin's projections, Ru1's d orbitals hold 7.44 electrons, and dxy + dx²−y² − (dxz + dyz)/2 − dz² is −0.09, with z along the axis of Vzz; Ru2's d orbitals hold 7.50 electrons, and dxy + dx²−y² − (dxz + dyz)/2 − dz² is +0.07, with z along the axis of Vzz. These counts move charge from anions to cations, so they compare only between sites with like neighbours, and to about 0.03 electron. A positive imbalance makes Vzz more positive, but uneven p orbitals, which aren't counted, often outweigh it."]}, "run_times": {"this_property": ["r²SCAN single point with electric field gradients (6 atoms, 5,808 k-points): 17 s on 16 vCPUs (AMD EPYC).", "r²SCAN single point with electric field gradients (6 atoms, 2,304 k-points): 29 s on 4 vCPUs (AMD EPYC).", "r²SCAN single point (6 atoms, 1,152 k-points): 22 s on 4 vCPUs (AMD EPYC).", "Together these used 7.9 vCPU-minutes."]}}